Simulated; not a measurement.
{"formula": "Rh2PdGe2", "space_group": "P4/mbm", "property": "optical response and colour of a metal", "method": {"name": "r²SCAN", "program": "dft", "known_error": "In our tests on 21 metals, its reflectance near 633 nm missed the measured one by 4 percentage points in the median, but by 19 to 28 in copper, TiN and AuAl₂, and in an earlier test by 38 in VN."}, "notes": ["The spectrum is that of independent particles, without local fields or spin–orbit coupling. The free electrons' damping isn't calculated, but taken as 0.1 eV. The transitions between bands are smeared by 0.1 eV, and their lifetimes, which would smooth peaks and dips, are left out.", "A reflectance is a flat surface's at normal incidence, and the colour is that of its mirror reflection in daylight. They and ε are means over polarisations. The film is free-standing and has that mean ε, and the sunlight is AM1.5G. The sphere is far smaller than the wavelength, and a value for a range is a mean over photon energy.", "The lowest plasmon is taken as the first energy at which ε₁ rises through zero with an ε₂ under 2, or under 5 if that zero is sharp. The strongest peak of energy loss can lie far higher. Over 8 eV ε₁ often grazes zero, so the plasmon can be many eV wide, and another zero could have counted. Its energy hasn't been tested against measurement."], "values": {"unscreened_plasma_energy_of_free_electrons_eV": 4.35, "least_unscreened_plasma_energy_over_polarisations_eV": 3.94, "polarisation_of_plasmon_and_onset": "along c", "lowest_plasmon_eV": 21.13, "interband_onset_eV": null, "reflectance_percent": {"450 nm": 39, "550 nm": 42, "633 nm": 49, "650 nm": 52}, "permittivity_at_633_nm": {"ε1": -2.2, "ε2": 12}, "interband_ε2": {"0.5 eV": 41, "0.75 eV": 34, "1 eV": 33, "1.25 eV": 32, "1.5 eV": 24, "2 eV": 12, "3 eV": 9.3, "5 eV": 9.9}, "plasmonic_quality_−ε1/ε2_at_633_nm": 0.18, "colour_CIELAB": {"L*": 71, "a*": 4, "b*": 4, "C*": 6}, "sunlight_absorbed_by_an_opaque_piece_percent": 45, "daylight_through_a_10_nm_film_percent": 37, "width_of_hyperbolic_range_eV": 0.0, "absorption_of_a_small_sphere_in_water_um2_per_um3": {"400 to 700 nm": 19, "700 to 1350 nm": 6.0}, "mean_interband_ε2_from_800_to_2500_nm": 32}, "structure": {"cell": {"a": 7.1, "c": 2.868}, "sites": [["Rh", "4g", 0.1421, 0.6421, 0], ["Pd", "2b", 0, 0, 0.5], ["Ge", "4h", 0.3449, 0.8449, 0.5]], "relaxed_in": "r²SCAN", "starting_structure": "a calculated one from the Alexandria database"}, "ground_state": {"method": "r²SCAN", "program": "dft", "energy_above_hull_meV_per_atom": 79, "magnetic_order": "none"}, "notes_on_the_results": {"notes": ["The free electrons' plasma energy is 4.35 eV (3.9 across c and 5.1 along c). The plasmon is given for light polarised along c, where the crystal conducts best. That polarisation's ε₁ first rises through zero at 2.09 eV, but with an ε₂ of 5.8 that is too damped to count as a plasmon. The lowest zero that is sharp, or has little loss, is the plasmon at 21.13 eV.", "For light polarised along c, the ε₂ of the transitions between bands is already over 1 at 0.3 eV, the lowest energy that is looked at, so no onset is given. A clear window, in which it stays under 1 just above the plasmon, is looked for only where the plasmon lies under 5 eV.", "At 633 nm, depending on the polarisation, it reflects 52% across c and 44% along c, a contrast of 8 points.", "The absorption of a small sphere of it in water has no strong, clear peak between 0.5 and 5 eV. The sphere's plasmon needs ε₁ near −3.5 and a small ε₂.", "From 2.09 eV to 2.57 eV, ε₁ is negative for one polarisation and positive for another, and that is the widest of several such stretches. But to count as hyperbolic it has to be larger in size than ε₂ in both, and no such range is 0.05 eV wide. Within that stretch it comes nearest at 2.40 eV, where ε is −1.1 + 14i across c and 3.8 + 4.9i along c."]}, "run_times": {"this_property": ["r²SCAN single point with independent-particle optics (10 atoms, 400 k-points, 200-point k-mesh for the optics, 157 bands, k·p interpolation between the k-points): 3.3 min on 4 vCPUs (Intel Xeon)."]}}